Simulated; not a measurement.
{"formula": "Cu3SiS4", "space_group": "Pmn2_1", "property": "electric field gradients and quadrupole couplings", "method": {"name": "r²SCAN", "program": "dft", "known_error": "In our tests on 74 crystals, 83 quadrupole couplings of various elements lay typically 10% from the measured ones, and within 25% four times in five, though small ones can be far off."}, "notes": ["The gradients are for atoms at rest. Vzz is the tensor's principal value of largest size. A coupling is the size of eQVzz/h, for the isotope's tabulated quadrupole moment Q (Stone, IAEA, INDC(NDS)-0833, 2021). A site's number counts its element's sites in the structure's order."], "caution": "Some of these results are doubtful; see the notes after them.", "structure": {"cell": {"a": 7.235, "b": 6.311, "c": 6.103}, "sites": [["Cu", "2a", 0, 0.1536, 0], ["Cu", "4b", 0.2491, 0.3285, 0.4995], ["Si", "2a", 0, 0.8288, 0.5074], ["S", "2a", 0, 0.1491, 0.629], ["S", "2a", 0, 0.8256, 0.1547], ["S", "4b", 0.2423, 0.6699, 0.6269]], "relaxed_in": "r²SCAN", "starting_structure": "a calculated one from the Open Quantum Materials Database"}, "values": {"sites": {"Cu1": {"Vzz_1e21_V_per_m2": -1.43, "asymmetry": 0.11, "Vzz_axis": "towards a neighbouring S", "isotope": "63Cu", "quadrupole_coupling_size_MHz": 7.61, "highest_NQR_line_MHz": 3.81}, "Cu2": {"Vzz_1e21_V_per_m2": -1.98, "asymmetry": 0.54, "Vzz_axis": "towards a neighbouring S", "isotope": "63Cu", "quadrupole_coupling_size_MHz": 10.5, "highest_NQR_line_MHz": 5.51}, "Si": {"Vzz_1e21_V_per_m2": -0.21, "asymmetry": 0.27}, "S1": {"Vzz_1e21_V_per_m2": 8.85, "asymmetry": 0.3, "isotope": "33S", "quadrupole_coupling_size_MHz": 14.8, "highest_NQR_line_MHz": 7.53}, "S2": {"Vzz_1e21_V_per_m2": 9.65, "asymmetry": 0.09, "isotope": "33S", "quadrupole_coupling_size_MHz": 16.2, "highest_NQR_line_MHz": 8.11}, "S3": {"Vzz_1e21_V_per_m2": 9.15, "asymmetry": 0.17, "isotope": "33S", "quadrupole_coupling_size_MHz": 15.4, "highest_NQR_line_MHz": 7.72}}}, "ground_state": {"method": "r²SCAN", "program": "dft", "energy_above_hull_meV_per_atom": 0, "magnetic_order": "none"}, "notes_on_the_results": {"notes": ["By Löwdin's projections, Cu1's d orbitals hold 9.72 electrons, and dxy + dx²−y² − (dxz + dyz)/2 − dz² is 0.00, with z along the axis of Vzz; Cu2's d orbitals hold 9.71 electrons, and dxy + dx²−y² − (dxz + dyz)/2 − dz² is −0.02, with z along the axis of Vzz. These counts move charge from anions to cations, so they compare only between sites with like neighbours, and to about 0.03 electron. A positive imbalance makes Vzz more positive, but uneven p orbitals, which aren't counted, often outweigh it.", "At Si, S1, S2 and S3, a coarser mesh of k-points may change the gradient by up to a quarter, or by 0.04 × 10²¹ V/m² where it is small."]}, "run_times": {"this_property": ["r²SCAN single point with electric field gradients, 2 runs (16 atoms): 29 s (300 k-points) and 40 s (672 k-points) on 16 vCPUs (AMD EPYC).", "r²SCAN single point (16 atoms, 300 k-points): 29 s on 16 vCPUs (AMD EPYC).", "Together these used 26 vCPU-minutes."]}}